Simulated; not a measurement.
{"formula": "K3TlU2Te6", "space_group": "C2/m", "property": "magnetic ground state among collinear orders", "method": {"name": "r²SCAN+rVV10", "program": "dft", "known_error": "On compounds of Ce, Yb and the actinides in our tests, it told rightly whether a magnet has a net moment or is an antiferromagnet in 29 of 41, and gave moments to 30 of 43 that have no magnetic order. Its competing phases and elements may have used any of our builds. Put on one zero, their energies agreed within 0.13 meV per atom in nine of ten, but about one magnetic run in fifty ended in another state."}, "notes": ["The moments are spins alone, and a site's is that within a sphere whose radius is about 0.4 of its atom's shortest bond.", "A label such as Te2 counts that element's sites, in the structure's order.", "The values with spin–orbit coupling rest on a further run, with no atom moved and the spins started along c. All the others leave it out. A small change in an actinide's spin doesn't show that the coupling matters little.", "A partly filled 5f shell has several states in r²SCAN, and a calculation can end in one that is up to 0.1 eV per atom above the lowest, with another gap and another ranking of the magnetic orders.", "The moments on uranium are the spins alone, without the orbital moment, which opposes the spin and is usually as large or larger. The real moments on uranium, and their order, may be quite different, or they may vanish.", "The fillings of the 5f orbitals in these states weren't compared, so some of the difference between them may not be a coupling of the spins."], "caution": "Some of these results are doubtful; see the notes after them.", "values": {"magnetic_order": "antiferromagnetic", "kind_of_order_is_decided_in_this_method": true, "net_moment_μB_per_formula_unit": 0.0, "site_moments_μB": {"U": [2.15, -2.15], "Te2": [0.04, -0.04], "Te3": [0.07, -0.07]}, "with_spin_orbit": {"sizes_of_spin_moments_μB": {"U": 1.99}}, "without_it_on_the_same_k_points": {"sizes_of_spin_moments_μB": {"U": 2.15}}, "list_of_orders": [{"order": "the ground state's order (spins opposed in all of the U–U pairs at 4.55 Å, half at 4.66 Å, none at 8.26 Å and none at 8.35 Å)", "energy_meV_per_magnetic_atom": -58}, {"order": "spins opposed in all of the U–U pairs at 4.55 Å, half at 4.66 Å, all at 8.26 Å and none at 8.35 Å", "energy_meV_per_magnetic_atom": -58}, {"order": "spins opposed in all of the U–U pairs at 4.55 Å, half at 4.66 Å, all at 8.26 Å and all at 8.35 Å", "energy_meV_per_magnetic_atom": -58}, {"order": "spins opposed in all of the U–U pairs at 4.55 Å, half at 4.66 Å, none at 8.26 Å and all at 8.35 Å", "energy_meV_per_magnetic_atom": -58}, {"order": "parallel spins", "energy_meV_per_magnetic_atom": 0}]}, "structure": {"cell": {"a": 20.557, "b": 4.596, "c": 9.747, "beta": 103.91}, "sites": [["K", "2a", 0, 0, 0], ["K", "4i", 0.3462, 0, 0.6601], ["Tl", "2c", 0, 0, 0.5], ["U", "4i", 0.3321, 0, 0.1665], ["Te", "4i", 0.1723, 0, 0.6252], ["Te", "4i", 0.1759, 0, 0.0627], ["Te", "4i", 0.4782, 0, 0.2408]], "relaxed_in": "r²SCAN+rVV10", "starting_structure": "a calculated one from the Alexandria database"}, "ground_state": {"method": "r²SCAN+rVV10", "program": "dft", "energy_above_hull_meV_per_atom": 24}, "notes_on_the_results": {"notes": ["By their coarse meshes of k-points, the list's energies can be several meV off.", "Spins are opposed in all of the U–U pairs at 4.60 Å and in half at 4.68 Å. The spins form (110) layers 1.5 to 3.0 Å apart, two up and two down.", "This is the lowest state found from 13 collinear starts. The list's distances and energies, per U, are from rougher runs with fewer k-points, on the structure relaxed from parallel spins. With the two compared states relaxed and with the full k-points, this state lies 62 meV per U below parallel spins. The list leaves out further states, from −56 up.", "In its magnetic order, a distortion strains the crystal by up to 0.4% and shifts atoms by up to 0.01 Å, which is averaged out in the structure that is given.", "The ground state's band edges weren't searched for again with spin–orbit coupling, so its gap with that may be too wide.", "In r²SCAN+rVV10, a gap as narrow as this crystal's is often half the real one, or less."]}}